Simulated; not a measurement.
{"property": "how strain changes a hop's barrier", "host": "fcc Pt", "formula": "Pt", "defect": "In on a site of Pt paired with a vacancy of Pt", "symbol": "In_Pt–v_Pt", "method": "Plane-wave PAW DFT in our DFT code, in a supercell of 108 sites with 4×4×4 k-points, Methfessel–Paxton smearing of 0.2 eV and the defect's own symmetry, at 0 K and without vibrations, dispersion or spin–orbit coupling. The starts are the lowest form and the highest saddle of the lowest path for long-range travel that a search with elastic bands had found in r²SCAN, without strain and with an older build. That path keeps the vacancy within 4.0 Å of the guest. PBEsol relaxed the atoms to 0.005 eV/Å without strain, and to 0.01 at each strain of the series. The saddle, to twice those forces, came from a minimum-mode search on 2×2×2 k-points that tested its curvature and order once but not its ends, and was mostly followed by relaxations across that mode and our own Newton steps along it. r²SCAN and RPBE each moved the atoms again, without strain. Each method has its own lattice and elastic constants, and its cutoff's middle is 390 eV in PBEsol, 570 eV in r²SCAN and 390 eV in RPBE. Each relaxed cell was searched for lower electronic states of that symmetry. A strained one starts from the unstrained structure and magnetic order, so another form may come lower under strain. Dipoles come from the stress less the perfect supercell's, averaged over the defect's own symmetry.", "known_error": "This kind missed its check against measurements. The main methods missed five measured migration volumes, all small and four of them in metals, by 93% of their mean size on average, and one in its sign. PBEsol came within 15% on average of ten activation volumes of diffusion in Cu, Ag, Au and Al, but those are mostly the vacancy's formation. Five interstitials' anisotropies at rest in bcc metals came within 4% on average, though four were measured only as one range. No compound or saddle's anisotropy was checked. The k-mesh suits the barrier and the migration volume, in which its error mostly cancels, but is coarse for each state's own relaxation volume and dipole. ", "definitions": "Strain and stress are positive in tension. The conventional cell's a lies along x and its b in the plane of x and y, and tensors are listed as xx, yy, zz, yz, xz and xy. The elastic dipole is minus the formation energy's slope in the strain, with the atoms' chemical potentials fixed. The relaxation volume is that energy's slope in the pressure, where 1 Å³ is 6.24 meV/GPa. It's the crystal's change of volume at a fixed number of sites. An atom's listed neighbours are only its nearest, and may leave out bonds that are over about a tenth longer. So these volumes and the series leave out the new site that a vacancy's atom may take elsewhere, which its formation volume and enthalpy would include. The barrier is the saddle's energy over the lowest form's, which needn't lie beside it, and leaves out the defect's formation. The migration dipole is the saddle's less the mean over the lowest form's orientations, and a positive migration volume means that pressure raises the barrier. Under biaxial strain the crystal is a film on the named plane with a free face, and under uniaxial stress a bar along the named direction with free sides, both by linear elasticity. Slopes are for the printed orientation under each equivalent plane or direction. The series takes at each sign the one that lowers the energy most, as if the defect could turn, and does so for the form and the saddle separately, so it gives the easiest copy of this hop, which needn't be enough for long-range travel. The barrier's slopes hold only while a strain splits the lowest form's orientations by less than kT.", "notes": ["r²SCAN has no value for the lowest form, since the perfect supercell fell into another electronic state.", "r²SCAN has no value for the saddle, since the perfect supercell fell into another electronic state."], "host_crystal": {"space_group": "Fm-3m", "a_b_c_Å": {"PBEsol": [3.918, 3.918, 3.918], "r²SCAN": [3.94, 3.94, 3.94], "RPBE": [3.992, 3.992, 3.992]}, "volume_per_atom_Å3": {"PBEsol": 15.03, "r²SCAN": 15.29, "RPBE": 15.91}, "bulk_modulus_GPa": {"PBEsol": 288, "r²SCAN": 272, "RPBE": 231}, "elastic_constants_in_PBEsol_GPa": {"C11": 359, "C12": 253, "C44": 76}}, "lowest_form": {"structure_in_PBEsol": {"point_group_within_0.04_Å": "mm2", "in_words": "One In has 11 Pt at 2.71 to 2.88 Å, and lies 0.16 Å from a site of Pt, which in the perfect crystal has 12 neighbours at a mean 2.77 Å. A site of Pt, which in the perfect crystal has 12 neighbours at a mean 2.77 Å, is empty, with 1 In at 2.62 Å and 11 Pt at 2.68 to 2.75 Å from its middle.", "nearest_atoms_Å": ["In -0.93 -0.93 0.00", "Pt 2.82 2.82 0.00", "Pt -0.98 2.82 0.00", "Pt 2.82 -0.98 0.00", "Pt 0.94 -1.00 1.97", "Pt -1.00 0.94 1.97", "Pt 0.92 2.83 1.92", "Pt 0.94 -1.00 -1.97", "Pt 2.83 0.92 1.92", "Pt -1.00 0.94 -1.97", "Pt 0.92 2.83 -1.92", "Pt 2.83 0.92 -1.92", "Pt -2.99 0.93 0.00", "Pt 0.93 -2.99 0.00", "Pt -2.98 -1.02 1.96", "Pt -1.02 -2.98 1.96", "Pt -2.98 -1.02 -1.96", "Pt -1.02 -2.98 -1.96", "Pt -2.96 -2.96 0.00"]}, "Bader_charges_and_volumes_in_PBEsol": "In +1.04 e and 13.2 Å³", "elastic_dipole_eV": {"PBEsol": [-5.9, -5.9, -4.3, 0.0, 0.0, -1.1], "RPBE": [-4.3, -4.3, -2.9, 0.0, 0.0, -0.9]}, "relaxation_volume_Å3": {"PBEsol": -3.0, "RPBE": -2.7}}, "saddle": {"structure_in_PBEsol": {"point_group_within_0.04_Å": "m", "in_words": "One In has 12 Pt at 2.71 to 2.90 Å, and lies 0.18 Å from a site of Pt, which in the perfect crystal has 12 neighbours at a mean 2.77 Å. One Pt lies between the sites, with 4 Pt at 2.54 to 2.56 Å. A site of Pt, which in the perfect crystal has 12 neighbours at a mean 2.77 Å, is empty, with 10 Pt at 2.58 to 2.91 Å and 1 In at 2.59 Å from its middle. A site of Pt, which in the perfect crystal has 12 neighbours at a mean 2.77 Å, is empty, with 7 Pt at 2.58 to 2.73 Å and 4 Pt at 2.88 to 2.91 Å from its middle.", "nearest_atoms_Å": ["In -0.65 -2.09 0.00", "Pt 0.26 0.66 0.00", "Pt 1.17 1.71 2.12", "Pt 1.17 1.71 -2.12", "Pt -0.79 -0.27 2.15", "Pt -0.79 -0.27 -2.15", "Pt -2.57 -0.16 0.00", "Pt 2.96 1.60 0.00", "Pt 1.09 3.55 0.00", "Pt 3.04 -2.13 0.00", "Pt -2.66 3.57 0.00", "Pt 1.17 -2.18 2.00", "Pt -2.67 1.69 1.95", "Pt 1.17 -2.18 -2.00", "Pt 3.06 -0.26 1.96", "Pt -2.67 1.69 -1.95", "Pt 3.06 -0.26 -1.96", "Pt -0.77 3.60 1.95", "Pt -0.77 3.60 -1.95", "Pt 1.17 -4.16 0.00"]}, "Bader_charges_and_volumes_in_PBEsol": "In +1.05 e and 12.7 Å³; Pt -0.03 e and 17.9 Å³", "elastic_dipole_eV": {"PBEsol": [-5.4, -3.6, 6.2, 0.0, 0.0, -2.1], "RPBE": [-3.5, -1.9, 5.9, 0.0, 0.0, -1.9]}, "relaxation_volume_Å3": {"PBEsol": -0.5, "RPBE": 0.1}}, "hop": {"largest_moves_between_its_ends": "Pt by (1.9, -1.9, 0.0) Å", "barrier_eV": {"PBEsol": 1.38, "RPBE": 1.14}, "migration_dipole_eV": {"PBEsol": [0.0, 1.8, 11.5, 0.0, 0.0, -2.1], "RPBE": [0.3, 2.0, 9.7, 0.0, 0.0, -1.9]}, "migration_volume_Å3": {"PBEsol": 2.5, "RPBE": 2.8}, "slopes_of_the_barrier": {"meV_per_%_of_biaxial_strain": {"(1 1 1), (1 1 -1)": {"PBEsol": -66, "RPBE": -59}, "(1 -1 -1), (1 -1 1)": {"PBEsol": -4, "RPBE": -1}}, "meV_per_%_of_strain_under_uniaxial_stress": {"[1 0 0]": {"PBEsol": 56, "RPBE": 45}, "[0 1 0]": {"PBEsol": 29, "RPBE": 22}, "[0 0 1]": {"PBEsol": -108, "RPBE": -87}}}, "classical_rates_with_an_assumed_prefactor_of_1e13_per_s": {"at_400_°C": {"log10_of_hops_per_s": {"PBEsol": 2.7, "RPBE": 4.5}, "factor_at_1_GPa_of_pressure": {"PBEsol": 0.77, "RPBE": 0.74}, "range_of_the_methods_in_decades": 1.8}}}, "agreement_of_the_methods": "Each of the defect's volumes and slopes has 2 methods. Of the 6 that aren't close to zero, they agree on every sign, and their range is a median 15% of the largest size. With PBEsol in VASP at 600 eV, on the same lattice, elastic constants and k-points, the migration volume is 2.7 Å³ against 2.5, which differs by 2% of the host's volume per atom. Its dipole's components change by up to 0.5 eV and its principal values by 0.6, of at most 11.5.", "series_in_PBEsol": {"hydrostatic_pressure": {"volume_change_%": [-1.5, 0.0, 1.5], "pressure_GPa": [4.5, 0.0, -4.13], "lowest_form": {"mean_distance_from_In_to_its_11_nearest_Pt_Å": [2.77, 2.786, 2.802], "mean_distance_from_an_empty_site_of_Pt_to_its_neighbours_Å": [2.693, 2.709, 2.725]}, "saddle": {"mean_distance_from_In_to_its_12_nearest_Pt_Å": [2.796, 2.811, 2.827], "mean_distance_from_an_empty_site_of_Pt_to_its_neighbours_less_any_that_has_left_its_site_Å": [2.747, 2.762, 2.777]}, "barrier_eV": [1.446, 1.378, 1.313]}, "biaxial_strain_on_(1 1 1)_unless_another_is_named": {"strain_%": [-2.0, -1.0, 0.0, 1.0, 2.0], "stress_GPa": [-8.05, -3.65, 0.0, 3.17, 6.1], "volume_change_per_unit_strain": 0.78, "lowest_form": {"plane": ["(1 -1 -1)", "(1 -1 -1)", null, "(1 1 1)", "(1 1 1)"], "mean_distance_from_In_to_its_11_nearest_Pt_Å": [2.774, 2.78, 2.786, 2.797, 2.809], "mean_distance_from_an_empty_site_of_Pt_to_its_neighbours_Å": [2.692, 2.7, 2.709, 2.717, 2.726]}, "saddle": {"plane": ["(1 -1 -1)", "(1 -1 -1)", null, "(1 1 1)", "(1 1 1)"], "mean_distance_from_In_to_its_12_nearest_Pt_Å": [2.797, 2.804, 2.811, 2.82, 2.829], "mean_distance_from_an_empty_site_of_Pt_to_its_neighbours_less_any_that_has_left_its_site_Å": [2.745, 2.753, 2.762, 2.768, 2.775]}, "barrier_eV": [1.358, 1.386, 1.378, 1.328, 1.271]}, "uniaxial_stress_along_[1 0 0]_unless_another_is_named": {"strain_%": [-1.0, 0.0, 1.0], "stress_GPa": [-1.44, 0.0, 1.56], "volume_change_per_unit_strain": 0.17, "lowest_form": {"direction": ["[1 0 0]", null, "[0 0 1]"], "mean_distance_from_In_to_its_11_nearest_Pt_Å": [2.786, 2.786, 2.791], "mean_distance_from_an_empty_site_of_Pt_to_its_neighbours_Å": [2.707, 2.709, 2.711]}, "saddle": {"direction": ["[1 0 0]", null, "[0 0 1]"], "mean_distance_from_In_to_its_12_nearest_Pt_Å": [2.812, 2.811, 2.813], "mean_distance_from_an_empty_site_of_Pt_to_its_neighbours_less_any_that_has_left_its_site_Å": [2.76, 2.762, 2.763]}, "barrier_eV": [1.328, 1.378, 1.284]}}, "run_times": ["PBEsol relaxation and search for lower states of the perfect supercell, in our DFT code (108 atoms): 98 s on 32 vCPUs (AMD EPYC).", "PBEsol relaxation and search for lower states, in our DFT code (107 atoms): 385 s on 32 vCPUs (Intel Xeon).", "PBEsol relaxations and searches for lower states under strain of the perfect supercell, in our DFT code, 5 runs (108 atoms): 255 to 573 s each on 32 vCPUs (AMD EPYC).", "PBEsol relaxations and searches for lower states under strain, in our DFT code, 3 runs (107 atoms): 633 to 2,062 s each on 32 vCPUs (AMD EPYC, Intel Xeon).", "PBEsol saddle search, in our DFT code (107 atoms): 1,208 s on 32 vCPUs (Intel Xeon).", "PBEsol saddle search and search for lower states, in our DFT code (107 atoms): 481 s on 32 vCPUs (Intel Xeon).", "PBEsol saddle searches and searches for lower states under strain, in our DFT code, 3 runs (107 atoms): 2,156 to 3,039 s each on 32 vCPUs (AMD EPYC, Intel Xeon).", "PBEsol saddle searches and searches for lower states under strain, in our DFT code, in which at least one calculation stopped for want of memory (107 atoms): 661 s on 32 vCPUs (AMD EPYC).", "r²SCAN relaxation and search for lower states of the perfect supercell, in our DFT code (108 atoms): 297 s on 32 vCPUs (AMD EPYC).", "r²SCAN relaxation and search for lower states, in our DFT code (107 atoms): 6,005 s on 32 vCPUs (Intel Xeon).", "r²SCAN saddle search and search for lower states, in our DFT code (107 atoms): 5,115 s on 32 vCPUs (Intel Xeon).", "RPBE relaxation and search for lower states of the perfect supercell, in our DFT code (108 atoms): 120 s on 32 vCPUs (AMD EPYC).", "RPBE relaxation and search for lower states, in our DFT code (107 atoms): 1,131 s on 32 vCPUs (AMD EPYC 9755).", "RPBE saddle search and search for lower states, in our DFT code (107 atoms): 713 s on 32 vCPUs (AMD EPYC 9755)."]}